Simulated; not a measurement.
{"step": "CH2CCHCCH* → CHCCHCCH* + H*", "face": "PtSi(011)", "about": "Part of a network of reactions for the thermal atomic layer deposition of PtSi on itself. The slab was cut from the crystal at rev-vdW-DF2's lattice (a = 5.657, b = 3.626, c = 5.967 Å), and is 8.2 Å thick, with its lowest 50% of atoms held and Si outermost. In rev-vdW-DF2 it had the lowest surface energy of 37 endings of 9 low-index faces that aren't polar, each in its smallest cell, at chemical potentials midway between those of the film's equilibria with its two neighbouring solids. In rev-vdW-DF2's tests of this slab with Cl, CO and an adatom, a finer k-mesh than the energies' moved an energy of adsorption by up to 0.02 eV (1.4%), and more held layers by 0.11 eV (9.7%), where the percentages are of those energies' mean size.", "method": "Plane-wave PAW DFT in our DFT code. rev-vdW-DF2 made the structures and vibrations, from starts that learned potentials proposed, and r²SCAN+rVV10, optB88-vdW and RPBE are single points on those structures. optB88-vdW is close kin to rev-vdW-DF2, so their agreement shows little, and RPBE has no dispersion, so it binds large fragments too weakly. A star marks what is adsorbed. Each fragment is alone in its cell on a clean face, where a film that grows is crowded and rough. Energies are electronic, with no zero-point energy unless they say so. The slab is Pt48Si48, with its lowest 48 atoms held, in a cell of 1.58 nm² by 25 Å, with a dipole correction. Its k-mesh is 2×2 shifted for structures and 2×2 shifted for energies, which are extrapolated from a Gaussian smearing of 0.2 eV. Each energy had a search for lower electronic states. rev-vdW-DF2's also tested for a magnet, and the other methods have spin only where it found one. Wavenumbers are with the slab held still, so by the reduced mass the stretch of a bond to one of its atoms is too low, by up to about half where that atom is much the lighter. Reactants and products are each at their lowest found, and apart, from runs that aren't among those timed here. Free molecules and solids were relaxed in rev-vdW-DF2 too, in cells and meshes of their own, and each method has one cutoff for them and the slab. Atoms count as bonded within 1.22 times the sum of their covalent radii plus 0.1 Å, and hollows of different stacking aren't told apart.", "search": "The learned potential PET-MAD began 18 scans and 40 guesses with the bonds half made, and refined the lowest, which it also tried at 24 other places. Another learned potential climbed from 32 copies of the lowest tops. DFT tried 4 of the lowest paths, and a lower one may exist. Moves between sites and conformers are taken to be faster than the step. One calculator jumped between all these structures, which is the likely cause of any warning on its trajectory's energy.", "known_errors": ["Against 15 barriers of small molecules on Ru, Rh, Ir and NiAl, derived from measurements (three are those of functionals that match molecular beams, one of them RPBE), the mean absolute error was 0.41 eV (46% of the mean size) in rev-vdW-DF2, 0.50 (55%) in r²SCAN+rVV10, 0.35 (39%) in optB88-vdW and 0.16 (18%) in RPBE. On average rev-vdW-DF2 put the 7 from the gas 0.56 eV (77%) too low, the 5 splittings on the surface 0.29 eV (31%) too low and the 3 recombinations 0.28 eV (22%) too high. In rev-vdW-DF2, 29 differences between them of over 0.2 eV (0.87 on average) were 58% off, and 86% had the right sign. So rev-vdW-DF2 missed our pass mark (0.2 eV and 25%, with differences under 50% off and 85% right in sign). RPBE met it. Trends between faces are barely tested. No measured case had a halogen, a precursor or a large ligand, or was on Mo or a silicide.", "A random 162 steps were searched again on PET-MAD alone, about three times as hard and from another seed. In rev-vdW-DF2 its top was over 0.1 eV lower (about 14% of a typical barrier) in 24, and that much higher in 11. Only 10 of the lower ones were converged saddles that lead to the products, and those were at most 0.5 eV lower.", "As a test of the program alone, VASP made r²SCAN+rVV10 single points on the same structures for 1099 steps of smaller fragments without spin. Its barriers differed from our DFT code's by a mean 0.004 eV (0.6% of their mean size), and by at most 0.03."], "outcome": "The top is a saddle that was converged on DFT's forces, with a negative curvature along its mode. DFT relaxations from its two sides gave the structures before and after it. Those could stop at 0.05 eV/Å, so either may be a shelf and no true minimum.", "top_above_the_reactants_eV": {"rev-vdW-DF2": 1.71, "r²SCAN+rVV10": 1.8, "optB88-vdW": 1.78, "RPBE": 1.74, "range": "0.09 eV, 5% of their mean size (0.09 eV without RPBE)"}, "top_above_the_free_molecule_eV": {"rev-vdW-DF2": -1.6, "r²SCAN+rVV10": -1.99, "optB88-vdW": -1.54, "RPBE": -0.71, "range": "1.28 eV, 88% of their mean size (0.45 eV without RPBE)", "signs": "agree"}, "reaction_energy_eV": {"rev-vdW-DF2": 0.09, "r²SCAN+rVV10": -0.07, "optB88-vdW": 0.17, "RPBE": 0.35, "range": "0.42 eV, 247% of their mean size (0.24 eV without RPBE)", "signs": "differ"}, "rates": {"about": "By transition-state theory, at kT/h over the highest in free energy of the top and the two sides, with no tunnelling, diffusion or count of equivalent paths. Where two fragments meet, a constant is per site, and is to be multiplied by both coverages. The adsorbate's atoms vibrate harmonically on a rigid slab, with imaginary modes and those under 50 cm⁻¹ raised to that, which understates the entropy of what is loosely bound.", "°C": [200, 300, 400], "forward": {"rev-vdW-DF2_zero_point_change_to_the_top_eV": -0.19, "rev-vdW-DF2_prefactor_over_the_top_at_300_°C_per_s": "4.6e+12", "log10_rate_constant_per_s": {"rev-vdW-DF2": [-3.6, -0.7, 1.4], "r²SCAN+rVV10": [-4.5, -1.5, 0.7], "optB88-vdW": [-4.3, -1.3, 0.8], "RPBE": [-3.8, -0.9, 1.2], "range": [0.9, 0.8, 0.7], "range_without_RPBE": [0.9, 0.8, 0.7]}}, "backward": {"rev-vdW-DF2_zero_point_change_to_the_top_eV": -0.1, "rev-vdW-DF2_prefactor_over_the_top_at_300_°C_per_s": "4.8e+13", "log10_rate_constant_per_s": {"rev-vdW-DF2": [-2.6, 0.3, 2.3], "r²SCAN+rVV10": [-5.3, -1.9, 0.5], "optB88-vdW": [-2.5, 0.4, 2.4], "RPBE": [-0.1, 2.4, 4.1], "range": [5.2, 4.3, 3.6], "range_without_RPBE": [2.8, 2.3, 1.9]}}, "from_the_gas": {"about": "Of an ideal gas that is trapped at every collision, and then either leaves or takes this step, on 15 sites a nm².", "collisions_per_site_and_s_at_10_Pa": [10000.0, 9200.0, 8500.0], "log10_chance_per_collision": {"rev-vdW-DF2": [0.0, 0.0, 0.0], "r²SCAN+rVV10": [0.0, 0.0, 0.0], "optB88-vdW": [0.0, 0.0, 0.0], "RPBE": [0.0, 0.0, -0.3], "range": [0.0, 0.0, 0.3], "range_without_RPBE": [0.0, 0.0, 0.0]}}}, "in_rev-vdW-DF2": {"apart": {"CH2CCHCCH*": "C to 1 Si (×2)", "CHCCHCCH*": "C to 1 Si; C to 1 Pt and 1 Si (×2)", "H*": "H to 1 Si"}, "along_the_path": {"before": {"eV_against_the_top_on_the_structures_mesh": -0.93, "parting_C7–H8_Å": 1.09, "bonded": "C to 1 Si (×2)"}, "top": {"eV_against_the_top_on_the_structures_mesh": 0.0, "parting_C7–H8_Å": 1.6, "bonded": "C to 1 Pt and 1 Si; C to 1 Si; H to 1 Si"}, "after": {"eV_against_the_top_on_the_structures_mesh": -0.42, "parting_C7–H8_Å": 3.26, "bonded": "C to 1 Pt and 1 Si; C to 1 Si; H to 1 Si"}}, "at_the_top": {"bonds_to_the_slab_Å": {"C1–Si(s)": [1.87], "C1–Pt(s)": [2.43], "C3–Si(s)": [1.91], "H8–Si(s)": [1.62]}, "own_bonds_Å": {"C1–H2": 1.1, "C1–C3": 1.44, "C3–C4": 1.4, "C4–H5": 1.1, "C4–C6": 1.38, "C6–C7": 1.25, "C7–H9": 1.08}, "bader_charge_e": -1.71, "bader_charges_e": {"C1": -0.78, "H2": 0.06, "C3": -0.6, "C4": 0.07, "H5": 0.05, "C6": -0.26, "C7": -0.05, "H8": -0.34, "H9": 0.13}, "work_function_eV": {"clean": 5.07, "with_it": 4.78}, "d_band_centre_of_the_bonded_atoms_when_clean_eV": -3.52, "largest_move_of_a_slab_atom_Å": 0.16, "wavenumbers_cm-1": "871i 58 130 171 206 240 303 385 465 486 587 613 664 749 766 819 904 1038 1115 1133 1208 1274 1403 1968 2999 3017 3245", "structure_Å": "C1 0.00 0.00 1.18; H2 0.89 -0.19 1.79; C3 -1.17 -0.78 1.49; C4 -1.25 -1.64 2.59; H5 -0.42 -1.68 3.31; C6 -2.31 -2.50 2.78; C7 -3.22 -3.35 2.79; H8 -3.17 -4.36 1.55; H9 -4.17 -3.63 3.21; Pt(s) 0.02 -0.91 -1.07; Si(s) 0.03 1.42 -0.04; Si(s) -2.24 -1.00 -0.08; Si(s) -3.48 -4.49 -0.03"}}, "notes": ["No barrier was sought between the gas and its adsorbed state."], "run_times": ["a search for a fragment's poses with the learned potential PET-MAD (105 atoms): 750 s on 16 vCPUs (Intel Xeon).", "a search for a step's saddles with the learned potential PET-MAD (105 atoms): 1,756 s on 16 vCPUs (Intel Xeon).", "rev-vdW-DF2 search for a saddle and its ends in our DFT code, with the learned potential PET-MAD choosing the steps, 2 runs (105 atoms): 1,264 to 4,622 s each on 16 vCPUs (AMD EPYC, Intel Xeon).", "rev-vdW-DF2 relaxation of a slab in our DFT code (96 atoms): 43 s on 16 vCPUs (AMD EPYC).", "rev-vdW-DF2 single point on a slab in our DFT code, with a search for lower electronic states, 3 runs (96 to 105 atoms): 25 to 402 s each on 16 vCPUs (AMD EPYC, Intel Xeon).", "r²SCAN+rVV10 single point on a slab in our DFT code, with a search for lower electronic states, 2 runs (96 to 105 atoms): 137 to 247 s each on 16 vCPUs (AMD EPYC, Intel Xeon).", "optB88-vdW single point on a slab in our DFT code, with a search for lower electronic states, 2 runs (96 to 105 atoms): 42 to 50 s each on 16 vCPUs (AMD EPYC).", "RPBE single point on a slab in our DFT code, with a search for lower electronic states, 2 runs (96 to 105 atoms): 25 to 83 s each on 16 vCPUs (AMD EPYC).", "searches for saddles and their ends with a learned potential, and not DFT (105 atoms): 17 s on one shared H100.", "rev-vdW-DF2 force constants of an adsorbate by finite differences in our DFT code, 2 runs (105 atoms): 604 to 1,526 s each on 16 vCPUs (AMD EPYC, Intel Xeon)."]}